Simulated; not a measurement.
{"formula": "Ca2Ni3B6", "space_group": "Cmmm", "property": "Bader charges", "method": {"name": "r²SCAN, with Bader's analysis of the density", "program": "our DFT code", "known_error": "In our tests on over 100 crystals, our DFT code's and VASP's mean charges of an element differed by 0.01 e in the median, and by about 0.3 e at most, in perchlorates, where our DFT code's match a calculation with all the electrons."}, "notes": ["Sites are numbered by element in the order of the structure's list, and are given only where an element's atoms differ by 0.05 e or more.", "A Bader charge is not an oxidation state: in a salt it's usually smaller, and in an alloy it also counts how the atoms share the space.", "Our own script averages the atoms' charges, and gives any maximum of the density on a bond between two like atoms of a non-metal or metalloid to those atoms.", "Electrons between the atoms, as in an electride, count as an atom's unless the density has a maximum there."], "values": {"mean_charges_e": {"Ca": 1.39, "Ni": -0.07, "B": -0.43}, "charges_of_unlike_sites_e": {"Ni1": -0.12, "Ni2": -0.04, "B1": -0.35, "B2": -0.47}, "mean_basin_volumes_Å3": {"Ca": 11.0, "Ni": 11.9, "B": 9.6}}, "structure": {"cell": {"a": 7.706, "b": 8.664, "c": 3.453}, "sites": [["Ca", "4i", 0, 0.2243, 0], ["Ni", "2c", 0.5, 0, 0.5], ["Ni", "4g", 0.2763, 0, 0], ["B", "4h", 0.1142, 0, 0.5], ["B", "8q", 0.2382, 0.3505, 0.5]], "relaxed_in": "r²SCAN", "starting_structure": "a calculated one from the Alexandria database"}, "ground_state": {"method": "r²SCAN", "program": "our DFT code", "energy_above_hull_meV_per_atom": 81, "magnetic_order": "none"}, "run_times": {"this_property": ["Our DFT code, r²SCAN single point with Bader charges (11 atoms, 784 k-points): 42 s on 4 vCPUs (Intel Xeon)."]}}